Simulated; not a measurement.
{"formula": "ErPdSb", "space_group": "F-43m", "property": "Seebeck coefficient against doping and temperature", "of": {"carriers": "electrons"}, "method": {"name": "Boltzmann equation at a constant relaxation time, on HSE06's bands without spin–orbit coupling, as our own script fitted them to its levels and r²SCAN's", "program": "Our DFT code and BoltzTraP2 26.3.1", "known_error": "In our tests on 16 doped crystals with gaps under 1 eV in r²SCAN, it missed 66 measured coefficients by 20 μV/K in the median, and nine in ten by under 70. Those tests were with spin–orbit coupling."}, "notes": ["BoltzTraP2 interpolated the bands from 186 k-points that symmetry leaves distinct, and misses further points near the edges by about 2 meV.", "In an intermetallic compound of a transition metal, HSE06 can make the gap far too wide.", "The undoped values hang on the gap, and the coefficient above all on the assumption that electrons and holes have the same relaxation time. At 300 K they hold only for a perfect crystal, since a real one's defects can outnumber so few carriers.", "Each mass is that of one parabolic band with as many electrons and the same conductivity or Seebeck coefficient. Those are of the electrons alone, and count the undoped crystal's own among them.", "While one sign of carrier conducts, the coefficient depends on how the relaxation time changes with energy, and not on its length. The second set of values has scattering in proportion to the density of states, which in doped crystals missed measurements by more, nearly always falling short, and sometimes had the wrong sign.", "The highest power factor is sought among the dopings of 10¹⁷ to 10²¹ per cm³ that give the coefficient the carriers' own sign, and leave the Fermi level within 0.5 eV of the gap.", "Doping only moves the Fermi level in the static crystal's bands, which is crude at 10²¹ per cm³. Phonon drag and polarons are left out, and whether the crystal can be so doped or so heated isn't calculated.", "The remaining notes are on the crystal's structure and ground state.", "Er is calculated as trivalent, with its 4f electrons held in the core, so their moment and levels are left out. Its PAW file is pslibrary's, regenerated with an added f projector that was set by agreement with VASP.", "The ground state's values with spin–orbit coupling are our DFT code's without it, plus the changes that VASP finds in r²SCAN, since our DFT code can't add it with our PAW files that hold 4f electrons in the core."], "caution": "Some of these results are doubtful; see the notes after them.", "values": {"net_doping_per_cm3": [1e+18, 1e+19, 1e+20, 1e+21], "seebeck_coefficient_microvolt_per_K": {"300 K": [-581, -383, -190, -46], "600 K": [-38, -419, -260, -88], "900 K": [63, -104, -291, -122]}, "seebeck_coefficient_with_scattering_by_density_of_states_microvolt_per_K": {"300 K": [-554, -359, -168, -33], "600 K": [318, -250, -234, -67], "900 K": [244, 191, -215, -96]}, "conductivity_over_relaxation_time_1e18_per_ohm_m_s": {"300 K": [0.061, 0.61, 6.1, 60], "600 K": [0.23, 0.64, 6.1, 60], "900 K": [1.6, 1.6, 6.2, 59]}, "undoped_seebeck_coefficient_microvolt_per_K": {"300 K": 285, "600 K": 133, "900 K": 81}, "undoped_seebeck_coefficient_with_scattering_by_density_of_states_microvolt_per_K": {"300 K": 681, "600 K": 356, "900 K": 247}, "undoped_conductivity_over_relaxation_time_1e18_per_ohm_m_s": {"300 K": 0.0016, "600 K": 0.25, "900 K": 1.6}, "undoped_carriers_of_each_sign_per_cm3": {"300 K": 7700000000000000.0, "600 K": 1.3e+18, "900 K": 8.7e+18}, "fermi_level_above_the_conduction_band_bottom_eV": {"300 K": [-0.12, -0.06, 0.02, 0.19], "600 K": [-0.24, -0.16, -0.03, 0.19], "900 K": [-0.28, -0.24, -0.09, 0.17]}, "conductivity_mass_in_electron_masses": {"300 K": [0.46, 0.46, 0.46, 0.47], "600 K": [0.46, 0.46, 0.46, 0.47], "900 K": [0.47, 0.47, 0.47, 0.48]}, "seebeck_mass_in_electron_masses": {"300 K": [2.0, 2.0, 1.9, 1.5], "600 K": [1.8, 1.8, 1.7, 1.5], "900 K": [1.7, 1.7, 1.6, 1.5]}, "highest_power_factor_over_relaxation_time_1e10_W_per_m_K2_s": {"300 K": 23, "600 K": 54, "900 K": 90}, "doping_at_that_power_factor_per_cm3": {"300 K": 2e+20, "600 K": 4e+20, "900 K": 7e+20}, "seebeck_coefficient_at_that_power_factor_microvolt_per_K": {"300 K": -150, "600 K": -152, "900 K": -149}, "gap_of_these_bands_eV": 0.43}, "structure": {"cell": {"a": 6.518}, "sites": [["Er", "4a", 0, 0, 0], ["Pd", "4c", 0.25, 0.25, 0.25], ["Sb", "4b", 0.5, 0.5, 0.5]], "relaxed_in": "r²SCAN", "starting_structure": "a calculated one from the Materials Project"}, "ground_state": {"method": "r²SCAN", "program": "our DFT code", "energy_above_hull_meV_per_atom": 0, "magnetic_order_without_4f_moments": "none"}, "notes_on_the_results": {"notes": ["The bands are r²SCAN's, corrected by a fit to HSE06's own levels at 58 k-points. Near the edges the fit misses a point that is left out of it by about 1 meV, on average.", "The bands have a gap of 0.43 eV, against a gap of 0.27 eV in r²SCAN. The 4f electrons of Er are held in the core. That leaves out their moments, which would scatter the carriers, and their levels, which may lie in the gap and trap them.", "Within 0.3 eV of their bottom, the conduction bands have minima at X (3 valleys). Valleys with a barrier of under 15 meV between them count as one.", "These bands leave out spin–orbit coupling, which our DFT code can't give with the PAW files that we made to hold 4f in the core. It would change the coefficient wherever it splits or moves a band's edge. In VASP's r²SCAN, the bands have a gap of 0.21 eV with it, and a gap of 0.28 eV without.", "The undoped crystal's own electrons and holes change the coefficient by 10 μV/K or more up to 10¹⁹ per cm³ at 600 K and up to 10²⁰ at 900 K, and the second set's often at heavier doping and lower temperature too. Those values, of which some even have their sign reversed, hang on the gap, and on giving electrons and holes the same relaxation time.", "The remaining notes are on the crystal's structure and ground state.", "Without spin–orbit coupling, a narrow gap in r²SCAN of a compound of Sb, Te, Hg or Tl can be too wide as well as too narrow."]}, "run_times": {"this_property": ["Our DFT code, r²SCAN single point with band energies, 6 runs (3 atoms, 7×7×7 k-mesh): from 4 s (bands at 9 k-points) to 7 s (bands at 82 k-points) on 4 vCPUs (AMD EPYC), summing to 35 s.", "Gaussian-process model of a hybrid's correction to the bands, 3 runs: 1 to 2 s each on 4 vCPUs (AMD EPYC), summing to 4 s.", "Our DFT code, HSE06 single point with band energies, 2 runs (3 atoms, 5×5×5 k-mesh, light settings): 59 s (bands at 20 k-points) and 72 s (bands at 28 k-points) on 16 vCPUs (AMD EPYC).", "BoltzTraP2, band interpolation and Boltzmann transport (3 atoms, 7 bands, 186 irreducible k-points): 14 s on 4 vCPUs (AMD EPYC).", "BoltzTraP2, band interpolation and search for valleys (3 atoms, 7 bands, 186 irreducible k-points): 14 s on 4 vCPUs (AMD EPYC).", "Together these used 39 vCPU-minutes."]}}